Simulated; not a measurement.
{"formula": "Ti2PdAu2", "space_group": "Cmcm", "property": "electric field gradients and quadrupole couplings", "method": {"name": "r²SCAN", "program": "our DFT code", "known_error": "These runs use our DFT code's usual PAW data, as the ground state did."}, "notes": ["The gradients are for atoms at rest. Vzz is the tensor's principal value of largest size. A coupling is the size of eQVzz/h, for the isotope's tabulated quadrupole moment Q (Stone, IAEA, INDC(NDS)-0833, 2021).", "Spin–orbit coupling is left out, which can move the gradients at and beside Au. In our tests it moved some heavy elements' by next to nothing, and Bi's in Bi₂Se₃ by over half.", "The gradients are those of the magnetic state, whose order, uneven filling of the orbitals or slight distortion can give a site a gradient or an asymmetry that the structure's symmetry forbids. Where it makes a site's atoms differ, the largest is given. An NQR line leaves out the hyperfine field of that order, which would split it.", "The remaining notes are on the crystal's structure and ground state.", "r²SCAN can give a metal moments that are too large, or that the real one lacks, and can choose the wrong order."], "caution": "Some of these results are doubtful; see the notes after them.", "values": {"sites": {"Ti": {"Vzz_1e21_V_per_m2": 0.89, "asymmetry": 0.82, "isotope": "49Ti", "quadrupole_coupling_size_MHz": 5.29, "highest_NQR_line_MHz": 1.05}, "Pd": {"Vzz_1e21_V_per_m2": -4.36, "asymmetry": 0.38, "isotope": "105Pd", "quadrupole_coupling_size_MHz": 69.6, "highest_NQR_line_MHz": 20.3}, "Au": {"Vzz_1e21_V_per_m2": -12.8, "asymmetry": 0.07, "Vzz_axis": "along its bonds to Pd and Ti", "isotope": "197Au", "quadrupole_coupling_size_MHz": 170, "highest_NQR_line_MHz": 84.9}}}, "structure": {"cell": {"a": 14.396, "b": 4.85, "c": 4.704}, "sites": [["Ti", "8g", 0.0985, 0.2036, 0.25], ["Pd", "4c", 0, 0.686, 0.25], ["Au", "8g", 0.1948, 0.7009, 0.25]], "relaxed_in": "r²SCAN", "starting_structure": "a calculated one, made by putting other elements into a structure from the Materials Project or the Crystallography Open Database and relaxing it with the learned potential PET-OMat"}, "ground_state": {"method": "r²SCAN", "program": "our DFT code", "energy_above_hull_meV_per_atom": 67, "magnetic_order": "antiferromagnetic"}, "notes_on_the_results": {"notes": ["Among the atoms of Au, Vzz lies along 2 different directions.", "By Löwdin's projections in our DFT code, Au's d orbitals hold 9.62 electrons, and dxy + dx²−y² − (dxz + dyz)/2 − dz² is +0.02, with z along the axis of Vzz. These counts move charge from anions to cations, so they compare only between sites with like neighbours, and to about 0.03 electron. A positive imbalance makes Vzz more positive, but uneven p orbitals, which aren't counted, often outweigh it.", "The gradient at Pd is what is left of large parts that cancel. In our repeats of gradients over 0.3 × 10²¹ V/m² that passed our other checks, our DFT code's and VASP's sizes differed by over a quarter at 3 of 36 sites of Pd.", "The gradient at Au is less sure than the known error says. Those of linear gold(I) were 11 to 38% too small, and those of square-planar gold(III) up to 1.9 mm/s off, most of all where the measured one is near zero.", "At Ti and Pd, a coarser mesh of k-points may change the gradient by up to a quarter, or by 0.04 × 10²¹ V/m² where it is small.", "Where the asymmetry is near 1, Vzz's sign and axis say little."]}, "run_times": {"this_property": ["Our DFT code, r²SCAN single point with electric field gradients (20 atoms, 616 k-points, spin-polarised): 1.8 min on 16 vCPUs (Intel Xeon).", "Our DFT code, r²SCAN single point with electric field gradients on a coarser k-mesh as a check (20 atoms, 270 k-points, spin-polarised): 40 s on 16 vCPUs (Intel Xeon).", "Our DFT code, r²SCAN single point (20 atoms, 288 k-points, spin-polarised): 82 s on 16 vCPUs (Intel Xeon).", "Together these used 61 vCPU-minutes."]}}